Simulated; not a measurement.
{"subject": "A step of wet etching: the Si–N bond of Si(OH)₃–N(CH₃)SiH₃, attacked in water by H₃O⁺ (hydrolysis), with 3 further water molecules", "context": "The cluster is a free molecule that stands for one site of SiCN, with no lattice to hold it. The etchant is met in acid baths. Clusters and etchants are crossed systematically, so this needn't be a workable etch, and one step's rate isn't a film's etch rate.", "cluster_smiles": "C[N:2]([SiH3])[Si:1](O)(O)O", "etchant_smiles": "[OH3+:3]", "numbered_atoms": "1 is the centre, 2 leaves it, and 3 or an atom like it attacks. Protons on N, O, S and halogens are free to move, so the names are of the starting forms.", "total_charge": 1, "method": {"search": "A learned potential (OrbMol-v2), with a correction for the solvent that we fitted to DFT, searched at random for the complexes, intermediates and saddles, with protons passing directly or by way of the other molecules. It kept only paths on which the named etchant breaks the named bond, though a water may bind the centre too, and which leave the cluster's other bonds whole. So an attack by another of the molecules, on another bond or on a capping group may be faster. Most of that search ran on a quicker network that we taught to copy the potential, which then refined the lowest. All structures are closed shells, so no path by way of radicals, or of the solid's own electrons and holes, was searched.", "structures_and_vibrations": "B3LYP-D4 in PySCF, in a C-PCM continuum of water with SMD's radii (but at least 2 Å for metals), then converged the lowest candidates, followed each saddle downhill to both its ends by relaxations in short steps, and gave the vibrations, by differences of its forces. Its basis is def2-SVP on H to F, and def2-TZVP on heavier atoms without the main groups' f functions, with diffuse functions on N, chalcogens and halogens. Every structure, vibration and energy here is from DFT or beyond. ", "energies": "Final energies are single points by PySCF, in the def2-TZVPD basis with density fitting, in SMD's continuum of water at 25 °C, with SMD18's radii for Br and I and at least 2 Å for each metal. Elements past Kr have def2's scalar-relativistic core potentials, and there is no other relativity, no spin–orbit coupling and no counterpoise correction. The second continuum is C-PCM, with 1.2 times the van der Waals radii (1.32 Å for H, and at least 2.4 Å for metals) and no surface tensions. The values in a vacuum are on the same structures. There most ions with two or more negative charges don't bind their last electrons, which only the basis holds in. CCSD(T) is a composite estimate of its basis limit in a vacuum, with ωB97M-V's solvation energy added: Hartree–Fock in quadruple zeta, MP2's correlation extrapolated from triple and quadruple zeta (both by PySCF), and Psi4's DLPNO-CCSD(T) less its local MP2 in triple zeta, with its normal cut-offs, but for a tight one on pairs and looser ones on triples. The bases are jun-cc-pV(n+d)Z for H, B to F and Al to Cl, cc-pwCVnZ for the d block, and aug-cc-pwCVnZ less its highest diffuse shell for the heavier p block, with core potentials from Cu on. The d block's outer cores and the heavier p block's d shells are correlated, and other cores are frozen. On 14 small reactions of ours, the local approximation was 0.014 eV (0.6% of their mean size) from canonical CCSD(T) on average, and at most 0.04 eV (3%), and bound every complex a little too weakly.", "charges_and_bond_orders": "Charges, Wiberg's bond orders (both in intrinsic atomic orbitals) and frontier levels are ωB97M-V's in SMD. Atoms are numbered by their lines in that point's own structure, and angles are in degrees.", "free_energies": "A free energy adds to each method's energy the zero-point and thermal terms of a rigid rotor and harmonic oscillator, with Grimme's free-rotor entropy for soft modes, at 1 mol/L. Each state is the lowest arrangement that was found for it, with no symmetry number or entropy of conformers, so values are for one bond. Changes of conformer and of hydrogen bonds, the moves of protons away from an intermediate's centre or within the reactants' and products' complexes, and a metal's uptake of water are all taken to be fast.", "barriers_and_rates": "The barrier is the largest rise in free energy along the path, from the separate reactants, their complex, or any intermediate that is reached before that rise's top. B3LYP-D4, with estimated thermal terms, judges which minima off the path are so reached. But where such a minimum seemed deep enough to raise the barrier, and its way in lay within about 30 kJ/mol of that top, ωB97M-V at 25 °C settles it for all methods. Every method's barrier is along the path that is lowest by ωB97M-V, which needn't be its own lowest. Rates are Eyring's, with no tunnelling or recrossing. The continuum is that of pure water at 25 °C at every temperature, which is a rough stand-in for a hot or concentrated bath, and its own entropy is counted in the energy. Bringing molecules together costs a gas's entropy here, so a barrier from the separate reactants probably grows too fast with temperature, by roughly 15 kJ/mol in 100 K, and these rates give no reliable activation energy."}, "known_errors": "These calculations missed their check against measurements, in every method. On 31 measured rates of molecules in water, ωB97M-V's barriers are 13 kJ/mol (17%) off on average, which is over a hundredfold in rate. It orders 49 of 53 clearly different pairs of molecules' rates rightly, but its differences are about as far off as the measured ones are large. Against 19 etch rates of Si, Ge and their compounds, each taken as one site's barrier, it's 27 kJ/mol (30%) off, and orders only 16 of 21 clear pairs rightly, so it doesn't predict selectivities. Its 22 activation energies are 30 kJ/mol (51%) too low on average. No molecule tested an oxidation, fluoride's attack on Si, or any bond of Si or Ge but Si–O, and nothing tested HfO₂, ZrO₂, a low-k film or any III–V compound but AlN. For Si–N bonds, ωB97M-V's barriers are 38 kJ/mol (40%) too low on average against six etch rates of silicon nitride, and they wrongly make it faster than silica in dilute HF. Water's own path also runs in such a bath, so a barrier above water's doesn't mean that this etchant slows the step. In our own tests, three new searches in place of the one, with an earlier and less thorough way of following them up, moved 102 barriers by 4 kJ/mol (6%) on average, 13 of them by over 10, and by at most 26. Converging and vibrating the structures again in a triple-zeta basis on every atom moved 21 smaller cases' barriers by 1.2 kJ/mol (1.4%) on average, and by at most 4. The forces leave out the grid's response. Adding it, on a finer grid, moved 34 structures' free energies by 0.3 kJ/mol on average (0.4% of a typical barrier), and by at most 3.", "separate_reactants": {"about": "The zero of every level is the cluster alone at 1 mol/L, and the etchant together with its waters at 1 mol/L, each in the continuum.", "cluster": {"centre": "Si4", "centre's_charge": 1.9, "centre's_neighbours": [{"atoms": "Si4–N2", "group": "N(C)(Si), which leaves", "length_ang": 1.706, "bond_order": 0.76, "charge": -1.04, "hydrogen_bonds_accepted": 0}, {"atoms": "Si4–O5", "group": "OH", "length_ang": 1.644, "bond_order": 0.74, "charge": -0.92, "hydrogen_bonds_accepted": 0, "angle_from_the_leaving_atom": 114}, {"atoms": "Si4–O6", "group": "OH", "length_ang": 1.641, "bond_order": 0.74, "charge": -0.91, "hydrogen_bonds_accepted": 0, "angle_from_the_leaving_atom": 111}, {"atoms": "Si4–O7", "group": "OH", "length_ang": 1.643, "bond_order": 0.74, "charge": -0.92, "hydrogen_bonds_accepted": 0, "angle_from_the_leaving_atom": 108}], "highest_filled_eV": -9.445, "lowest_empty_eV": 0.72}, "etchant_with_its_waters": {"molecules": "H₃O⁺ + 3 H₂O", "highest_filled_eV": -12.24, "imaginary_modes_counted_as_real_per_cm": ["30i"]}}, "mechanism": "associative: the centre takes a new group, and the bond breaks afterwards", "lowest_path_found": [{"point": "the reactants' complex", "molecules": "Si₂CH₁₀NO₃⁺ + 4 H₂O", "free_energy_at_25_C_kJ_per_mol": {"ωB97M-V": 15.9, "PBE0-D3(BJ)": 11.4, "r²SCAN-D4": 11.4, "LC-ωPBE-D3(BJ)": 17.7, "ωB97M-V in C-PCM": 8.2}, "energy_without_thermal_terms_by_ωB97M-V_kJ_per_mol": -60.9, "centre": "Si4", "centre's_charge": 1.92, "centre's_neighbours": [{"atoms": "Si4–N2", "group": "NH(C)(Si), which leaves", "length_ang": 1.845, "bond_order": 0.52, "charge": -0.83, "hydrogen_bonds_accepted": 0}, {"atoms": "Si4–O5", "group": "OH", "length_ang": 1.609, "bond_order": 0.81, "charge": -0.92, "hydrogen_bonds_accepted": 0, "angle_from_the_leaving_atom": 105}, {"atoms": "Si4–O6", "group": "OH", "length_ang": 1.607, "bond_order": 0.83, "charge": -0.92, "hydrogen_bonds_accepted": 0, "angle_from_the_leaving_atom": 107}, {"atoms": "Si4–O7", "group": "OH", "length_ang": 1.619, "bond_order": 0.79, "charge": -0.9, "hydrogen_bonds_accepted": 0, "angle_from_the_leaving_atom": 108}]}, {"point": "saddle 1", "what": "Between the two ends of its descents, Si4–O9 forms.", "unstable_mode_per_cm": "126i", "that_mode_mostly_changes": ["Si4–O9"], "free_energy_at_25_C_kJ_per_mol": {"ωB97M-V": 27.6, "PBE0-D3(BJ)": 34.7, "r²SCAN-D4": 30.5, "LC-ωPBE-D3(BJ)": 34.7, "ωB97M-V in C-PCM": 16.0}, "energy_without_thermal_terms_by_ωB97M-V_kJ_per_mol": -54.2, "centre": "Si4", "centre's_charge": 1.86, "centre's_neighbours": [{"atoms": "Si4–N2", "group": "NH(C)(Si), which leaves", "length_ang": 1.885, "bond_order": 0.5, "charge": -0.79, "hydrogen_bonds_accepted": 0}, {"atoms": "Si4–O5", "group": "OH", "length_ang": 1.638, "bond_order": 0.76, "charge": -0.9, "hydrogen_bonds_accepted": 0, "angle_from_the_leaving_atom": 94}, {"atoms": "Si4–O6", "group": "OH", "length_ang": 1.623, "bond_order": 0.79, "charge": -0.92, "hydrogen_bonds_accepted": 0, "angle_from_the_leaving_atom": 97}, {"atoms": "Si4–O7", "group": "OH", "length_ang": 1.626, "bond_order": 0.78, "charge": -0.91, "hydrogen_bonds_accepted": 0, "angle_from_the_leaving_atom": 94}, {"atoms": "Si4–O9", "group": "OH₂", "length_ang": 2.33, "bond_order": 0.21, "charge": -0.74, "hydrogen_bonds_accepted": 0, "angle_from_the_leaving_atom": 176}]}, {"point": "intermediate 1", "what": "an adduct", "molecules": "Si₂CH₁₂NO₄⁺ + 3 H₂O", "free_energy_at_25_C_kJ_per_mol": {"ωB97M-V": 15.5, "PBE0-D3(BJ)": 22.3, "r²SCAN-D4": 16.5, "LC-ωPBE-D3(BJ)": 19.7, "ωB97M-V in C-PCM": 11.5}, "energy_without_thermal_terms_by_ωB97M-V_kJ_per_mol": -69.0, "centre": "Si4", "centre's_charge": 1.85, "centre's_neighbours": [{"atoms": "Si4–N2", "group": "NH(C)(Si), which leaves", "length_ang": 1.951, "bond_order": 0.44, "charge": -0.78, "hydrogen_bonds_accepted": 0}, {"atoms": "Si4–O5", "group": "OH", "length_ang": 1.645, "bond_order": 0.74, "charge": -0.91, "hydrogen_bonds_accepted": 0, "angle_from_the_leaving_atom": 88}, {"atoms": "Si4–O6", "group": "OH", "length_ang": 1.654, "bond_order": 0.73, "charge": -0.91, "hydrogen_bonds_accepted": 0, "angle_from_the_leaving_atom": 89}, {"atoms": "Si4–O7", "group": "OH", "length_ang": 1.652, "bond_order": 0.73, "charge": -0.91, "hydrogen_bonds_accepted": 0, "angle_from_the_leaving_atom": 90}, {"atoms": "Si4–O8", "group": "OH₂", "length_ang": 1.908, "bond_order": 0.42, "charge": -0.71, "hydrogen_bonds_accepted": 0, "angle_from_the_leaving_atom": 179}]}, {"point": "saddle 2", "what": "Between the two ends of its descents, Si4–N2 breaks and H28 moves from O5 to O8.", "unstable_mode_per_cm": "62i", "that_mode_mostly_changes": ["N2–Si4"], "free_energy_at_25_C_kJ_per_mol": {"ωB97M-V": 32.2, "PBE0-D3(BJ)": 34.5, "r²SCAN-D4": 27.9, "LC-ωPBE-D3(BJ)": 36.2, "ωB97M-V in C-PCM": 30.4}, "energy_without_thermal_terms_by_ωB97M-V_kJ_per_mol": -33.2, "centre": "Si4", "centre's_charge": 1.92, "centre's_neighbours": [{"atoms": "Si4–N2", "group": "NH(C)(Si), which leaves", "length_ang": 2.579, "bond_order": 0.16, "charge": -0.83, "hydrogen_bonds_accepted": 0}, {"atoms": "Si4–O5", "group": "OH₂", "length_ang": 1.731, "bond_order": 0.55, "charge": -0.74, "hydrogen_bonds_accepted": 0, "angle_from_the_leaving_atom": 178}, {"atoms": "Si4–O6", "group": "OH", "length_ang": 1.635, "bond_order": 0.76, "charge": -0.9, "hydrogen_bonds_accepted": 0, "angle_from_the_leaving_atom": 84}, {"atoms": "Si4–O7", "group": "OH", "length_ang": 1.634, "bond_order": 0.76, "charge": -0.9, "hydrogen_bonds_accepted": 0, "angle_from_the_leaving_atom": 85}, {"atoms": "Si4–O11", "group": "OH", "length_ang": 1.621, "bond_order": 0.77, "charge": -0.91, "hydrogen_bonds_accepted": 0, "angle_from_the_leaving_atom": 78}], "other_changing_bonds": [{"atoms": "O5–H28", "length_ang": 1.05, "bond_order": 0.6}, {"atoms": "O8–H28", "length_ang": 1.456, "bond_order": 0.23}]}, {"point": "the products' complex", "molecules": "SiH₄O₄ + SiCH₈N⁺ + 3 H₂O", "free_energy_at_25_C_kJ_per_mol": {"ωB97M-V": -49.4, "PBE0-D3(BJ)": -51.4, "r²SCAN-D4": -52.1, "LC-ωPBE-D3(BJ)": -47.4, "ωB97M-V in C-PCM": -56.9}, "energy_without_thermal_terms_by_ωB97M-V_kJ_per_mol": -116.9, "centre": "Si4", "centre's_charge": 1.95, "centre's_neighbours": [{"atoms": "Si4–N2", "group": "NH₂(C)(Si), which leaves", "length_ang": 3.782, "bond_order": 0, "charge": -0.64, "hydrogen_bonds_accepted": 0}, {"atoms": "Si4–O5", "group": "OH", "length_ang": 1.635, "bond_order": 0.75, "charge": -0.92, "hydrogen_bonds_accepted": 0}, {"atoms": "Si4–O6", "group": "OH", "length_ang": 1.634, "bond_order": 0.76, "charge": -0.94, "hydrogen_bonds_accepted": 0}, {"atoms": "Si4–O7", "group": "OH", "length_ang": 1.633, "bond_order": 0.76, "charge": -0.94, "hydrogen_bonds_accepted": 0}, {"atoms": "Si4–O11", "group": "OH", "length_ang": 1.639, "bond_order": 0.72, "charge": -0.91, "hydrogen_bonds_accepted": 1}], "imaginary_modes_counted_as_real_per_cm": ["26i"]}], "barrier": {"at_25_C_kJ_per_mol": {"ωB97M-V": 32.2, "PBE0-D3(BJ)": 34.7, "r²SCAN-D4": 30.5, "LC-ωPBE-D3(BJ)": 36.2, "ωB97M-V in C-PCM": 30.4}, "range_over_the_methods_kJ_per_mol": 5.8, "that_range_as_percent_of_ωB97M-V's_barrier": 18, "by_ωB97M-V_it_runs": "from the separate reactants to saddle 2", "its_parts_by_ωB97M-V_kJ_per_mol": {"energy_in_a_vacuum": -87.9, "the_continuum": 54.7, "zero_point_energy": 9.6, "thermal_enthalpy": -2.9, "minus_T_times_entropy": 58.7}, "the_same_rise_by_the_structures'_B3LYP-D4_kJ_per_mol": 38.7}, "rates": [{"celsius": 25, "barrier_by_ωB97M-V_kJ_per_mol": 32.2, "log10_of_the_rate_per_second_with_1_mol_per_L_of_etchant": {"ωB97M-V": 7.2, "PBE0-D3(BJ)": 6.7, "r²SCAN-D4": 7.5, "LC-ωPBE-D3(BJ)": 6.5, "ωB97M-V in C-PCM": 7.5}, "log10_of_the_dilute_rate_constant_from_the_separate_reactants_by_ωB97M-V_L_per_mol_s": 7.2}, {"celsius": 80, "barrier_by_ωB97M-V_kJ_per_mol": 42.8, "log10_of_the_rate_per_second_with_1_mol_per_L_of_etchant": {"ωB97M-V": 6.5, "PBE0-D3(BJ)": 6.0, "r²SCAN-D4": 6.6, "LC-ωPBE-D3(BJ)": 5.9, "ωB97M-V in C-PCM": 6.8}}, {"celsius": 160, "barrier_by_ωB97M-V_kJ_per_mol": 58.2, "log10_of_the_rate_per_second_with_1_mol_per_L_of_etchant": {"ωB97M-V": 5.9, "PBE0-D3(BJ)": 5.4, "r²SCAN-D4": 5.9, "LC-ωPBE-D3(BJ)": 5.4, "ωB97M-V in C-PCM": 6.1}}], "net_reaction": {"about": "That bond's reaction with the neutral reagent, between separate molecules in the continuum with no explicit water, each at 1 mol/L but for water, which is pure. Against eight measured equilibria, ωB97M-V's net reactions are 28 kJ/mol (109%) too favourable for the four in which HF replaces a borate's OH, and 6 (47%) off on average for the rest.", "smiles": "CN([SiH3])[Si](O)(O)O + O >> CN[SiH3] + O[Si](O)(O)O", "free_energy_at_25_C_kJ_per_mol": {"ωB97M-V": -44.4, "PBE0-D3(BJ)": -43.2, "r²SCAN-D4": -48.2, "LC-ωPBE-D3(BJ)": -40.9, "CCSD(T)": -43.3, "ωB97M-V in C-PCM": -47.3}, "energy_without_thermal_terms_by_ωB97M-V_kJ_per_mol": -28.4}, "other_saddles_or_held_points": {"about": "These are the structures' own B3LYP-D4 energies, with no thermal terms, above the reactants' complex. None is on the paths above.", "list": [{"between": ["intermediate 1", "an adduct"], "is_a_saddle": true, "energy_kJ_per_mol": 30.8, "changing_bonds_ang": ["O–H 1.21", "O–H 1.21"]}, {"between": ["the products' complex", "an adduct"], "is_a_saddle": true, "energy_kJ_per_mol": 35.6, "changing_bonds_ang": ["N–Si 2.38"]}]}, "starts_in_the_search": 10376, "series": ["Si(OH)₃ bound to N, in which what changes is the group that leaves", "Si(OH)₃–N(CH₃)SiH₃ with each etchant"], "structures_ang": {"the separate cluster": ["C -0.378 1.606 0.671", "N -0.130 0.164 0.416", "Si -0.343 -0.855 1.806", "Si 0.340 -0.279 -1.163", "O -0.777 0.086 -2.314", "O 0.600 -1.896 -1.277", "O 1.667 0.607 -1.555", "H -1.318 1.751 1.228", "H 0.442 2.060 1.254", "H -0.470 2.164 -0.272", "H 0.502 -0.369 2.930", "H 0.029 -2.247 1.472", "H -1.755 -0.811 2.272", "H -1.658 -0.310 -2.240", "H 1.299 -2.305 -0.745", "H 1.951 0.633 -2.481"], "the reactants' complex": ["C -0.849 -1.559 2.118", "N -0.064 -1.308 0.853", "Si 1.267 -2.558 0.601", "Si -1.150 -1.014 -0.609", "O -0.140 -0.926 -1.858", "O -2.063 0.263 -0.263", "O -2.046 -2.343 -0.832", "O 1.588 1.073 -1.844", "O -0.002 3.239 -2.096", "O 1.399 1.107 0.886", "O -0.881 2.524 0.439", "H -1.599 -0.769 2.241", "H -0.166 -1.551 2.977", "H -1.349 -2.534 2.052", "H 0.615 -3.762 0.056", "H 1.839 -2.788 1.941", "H 2.236 -1.955 -0.330", "H 0.540 -0.191 -1.920", "H -1.671 1.142 0.017", "H -2.839 -2.508 -0.299", "H 1.069 1.896 -2.054", "H 0.459 -0.404 0.990", "H 2.356 1.067 -2.436", "H -0.428 3.109 -1.217", "H -0.713 3.118 -2.744", "H 2.174 1.255 1.448", "H 1.713 1.131 -0.049", "H -1.269 3.074 1.138", "H -0.029 2.171 0.794"], "saddle 1": ["C 2.628 1.103 2.054", "N 1.673 1.615 1.009", "Si 0.303 2.601 1.739", "Si 1.078 0.283 -0.185", "O 2.532 0.124 -0.922", "O 0.633 -0.795 0.943", "O -0.053 1.230 -0.869", "O -0.964 -2.789 0.079", "O 0.471 -1.329 -1.754", "O -1.848 -0.016 -2.432", "O -3.332 -1.656 -0.783", "H 3.394 0.483 1.573", "H 2.077 0.499 2.784", "H 3.106 1.951 2.560", "H -0.088 3.620 0.751", "H -0.781 1.666 2.083", "H 0.880 3.220 2.950", "H 2.575 -0.540 -1.626", "H 0.039 -1.554 0.717", "H -0.762 0.857 -1.453", "H 2.211 2.267 0.420", "H -1.052 -3.659 0.495", "H -1.875 -2.484 -0.149", "H 0.076 -2.097 -1.285", "H -0.271 -0.984 -2.297", "H -2.341 0.396 -3.158", "H -2.495 -0.547 -1.909", "H -3.951 -2.258 -1.228", "H -3.864 -1.208 -0.105"], "intermediate 1": ["C 3.292 1.042 -0.677", "N 2.291 0.541 0.319", "Si 2.020 1.702 1.700", "Si 0.625 -0.117 -0.455", "O 0.045 -0.244 1.079", "O 1.457 -1.389 -1.107", "O 0.448 1.302 -1.283", "O -0.984 -0.776 -1.239", "O -2.578 -0.951 1.517", "O -3.166 0.654 -0.691", "O -1.783 -2.999 -0.138", "H 3.364 0.332 -1.509", "H 2.969 2.016 -1.063", "H 4.276 1.147 -0.201", "H 0.872 2.568 1.384", "H 1.840 0.928 2.941", "H 3.257 2.511 1.781", "H -0.890 -0.502 1.258", "H 0.987 -1.963 -1.729", "H -0.257 1.365 -1.942", "H -1.793 -0.198 -1.122", "H -1.274 -1.694 -0.920", "H 2.696 -0.307 0.736", "H -3.009 -0.337 0.884", "H -3.004 -0.807 2.375", "H -3.936 0.530 -1.270", "H -3.051 1.615 -0.617", "H -2.493 -3.477 -0.594", "H -2.222 -2.494 0.584"], "saddle 2": ["C 2.347 -1.259 -2.220", "N 1.353 -1.619 -1.189", "Si 1.959 -2.458 0.242", "Si -0.117 0.326 -0.348", "O -1.100 1.608 0.272", "O -0.741 0.269 -1.859", "O 1.300 1.117 -0.156", "O -3.217 1.202 1.544", "O -1.782 -0.570 3.054", "O -0.924 4.009 -0.557", "O -0.537 -0.877 0.654", "H 1.882 -0.638 -3.001", "H 2.799 -2.142 -2.701", "H 3.165 -0.674 -1.769", "H 3.143 -3.276 -0.137", "H 0.913 -3.350 0.781", "H 2.399 -1.471 1.254", "H -1.012 2.573 -0.070", "H -0.368 -0.330 -2.520", "H 2.108 0.773 -0.561", "H -3.907 0.766 1.019", "H 0.602 -2.167 -1.619", "H -2.891 0.522 2.182", "H -2.128 -1.404 3.411", "H -1.289 -0.163 3.784", "H -0.892 4.056 -1.527", "H -0.107 4.441 -0.258", "H -2.019 1.450 0.754", "H -0.939 -0.715 1.542"], "the products' complex": ["C -0.952 0.955 2.110", "N -0.473 -0.366 1.604", "Si -1.007 -1.840 2.542", "Si 0.296 -0.907 -2.059", "O -0.172 -1.787 -3.355", "O 0.937 0.498 -2.595", "O 1.350 -1.782 -1.171", "O 2.268 -0.265 0.915", "O -2.829 1.198 -1.816", "O 2.122 2.011 -0.623", "O -1.031 -0.651 -1.131", "H -0.584 1.109 3.133", "H -2.049 0.971 2.103", "H -0.566 1.745 1.454", "H -2.481 -1.834 2.495", "H -0.482 -1.666 3.909", "H -0.412 -2.989 1.836", "H 0.477 -1.989 -4.045", "H 1.362 1.093 -1.931", "H 1.779 -1.337 -0.401", "H 3.070 -0.404 1.440", "H 0.571 -0.345 1.537", "H 2.365 0.611 0.471", "H -2.470 2.095 -1.726", "H -3.095 1.134 -2.747", "H 1.544 2.695 -0.246", "H 2.927 2.481 -0.894", "H -0.774 -0.472 0.604", "H -1.693 0.039 -1.414"]}, "run_times": ["search by a learned potential (OrbMol-v2) plus a model of solvation (29 atoms): 723 s on 32 vCPUs (AMD EPYC).", "convergence of saddles, with the descents to their ends, by B3LYP-D4 in C-PCM water, in PySCF, 4 runs (29 atoms): 498 to 899 s each on 8 vCPUs (AMD EPYC, Intel Xeon).", "relaxation of the lowest candidates by B3LYP-D4 in C-PCM water, in PySCF, 3 runs (29 atoms): 295 to 531 s each on 8 vCPUs (AMD EPYC, Intel Xeon).", "vibrations by B3LYP-D4 in C-PCM water, in PySCF, 6 runs (16 to 29 atoms): 153 to 1,516 s each on 16 vCPUs (AMD EPYC, Intel Xeon).", "def2-TZVPD single points in PySCF, in four functionals in SMD water, and in ωB97M-V also in C-PCM and a vacuum, 12 runs (3 to 29 atoms): 18 to 1,416 s each on 4 vCPUs (AMD EPYC, Intel Xeon).", "search by a learned potential (OrbMol-v2) plus a model of solvation, 2 runs (13 to 16 atoms): 222 to 310 s each on 16 vCPUs (AMD EPYC).", "relaxation of the lowest candidates by B3LYP-D4 in C-PCM water, in PySCF, 5 runs (3 to 16 atoms): 17 to 235 s each on 4 vCPUs (AMD EPYC).", "vibrations by B3LYP-D4 in C-PCM water, in PySCF, 4 runs (3 to 13 atoms): 7 to 149 s each on 4 vCPUs (AMD EPYC, Intel Xeon).", "search by a learned potential (OrbMol-v2) plus a model of solvation, 3 runs (3 to 10 atoms): 10 to 208 s each on 4 vCPUs (AMD EPYC)."]}